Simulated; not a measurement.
{"formula": "Fr2UCl6", "space_group": "P-3m1", "property": "electric field gradients and quadrupole couplings", "method": {"name": "r²SCAN+U (U = 1 eV on uranium)", "program": "dft", "known_error": "In our tests on 74 crystals, none a known magnet or with a U, 83 quadrupole couplings lay typically 10% from the measured ones, but small ones can be far off, and in four salts with nearly degenerate d orbitals Fe's Mössbauer splittings were mostly 1.6 to 3 times too large."}, "notes": ["The gradients are for atoms at rest. Vzz is the tensor's principal value of largest size. A coupling is the size of eQVzz/h, for the isotope's tabulated quadrupole moment Q (Stone, IAEA, INDC(NDS)-0833, 2021).", "Spin–orbit coupling is left out, which can move the gradients at and beside U. In our tests it moved some heavy elements' by next to nothing, and Bi's in Bi₂Se₃ by over half.", "We haven't compared a gradient at Fr with measurement, so the known error doesn't cover it.", "The gradients are those of the magnetic state, whose order, uneven filling of the orbitals or slight distortion can give a site a gradient or an asymmetry that the structure's symmetry forbids. Where it makes a site's atoms differ, the largest is given. An NQR line leaves out the hyperfine field of that order, which would split it.", "The remaining notes are on the crystal's structure and ground state.", "Nearly all the compounds of Fr from which the hull is built are copies of like elements' compounds, so a missing competing phase is likelier than usual.", "The ground state's moments on uranium are the spins alone, without the orbital moments that spin–orbit coupling brings. The real moments on uranium, and their order, may be quite different, or they may vanish.", "In our tests on UO₂, CeO₂ and CeF₃, the gap in r²SCAN+U was about 1 to 3 eV too narrow (against the measured gaps in Chen and Kaltsoyannis, J. Phys. Chem. C 126, 11426, 2022; Lukens et al., Chemical Science, 2023; and Itoh et al., Journal of Luminescence, 2009).", "With spin–orbit coupling a gap in r²SCAN+U is usually too narrow, so it needn't be nearer the real one than the gap without.", "r²SCAN+U can choose the wrong magnetic order, or give one to a crystal that really has none."], "caution": "The crystal's structure or ground state is in some doubt; see the notes after the results.", "structure": {"cell": {"a": 7.623, "c": 6.2}, "sites": [["Fr", "2d", "1/3", "2/3", 0.269], ["U", "1a", 0, 0, 0], ["Cl", "6i", 0.1654, 0.8346, 0.7618]], "relaxed_in": "r²SCAN+U (U = 1 eV on uranium)", "starting_structure": "a guess, made by putting other elements into another crystal's structure, with its cell estimated from like compounds, by learned potentials and a fit to DFT's volumes"}, "values": {"sites": {"Fr": {"Vzz_1e21_V_per_m2": 0.016, "asymmetry": 0.0}, "U": {"Vzz_1e21_V_per_m2": null}, "Cl": {"Vzz_1e21_V_per_m2": 3.62, "asymmetry": 0.27, "Vzz_axis": "towards a neighbouring U", "isotope": "35Cl", "quadrupole_coupling_size_MHz": 7.16, "highest_NQR_line_MHz": 3.62}}}, "ground_state": {"method": "r²SCAN+U", "program": "dft", "energy_above_hull_meV_per_atom": 0, "magnetic_order": "ferromagnetic", "kind_of_order_is_decided_in_this_method": false}, "notes_on_the_results": {"notes": ["In 10²¹ V/m², Vzz comes out as +14.9 (asymmetry 0.00) at U. That isn't given as a value, since the f shell may be partly filled, and this calculation can't be relied on for which of its orbitals are filled.", "By Löwdin's projections, Cl's p orbital along the axis of Vzz holds 1.76 electrons, and the two across it 1.86 each on average. These counts move charge from anions to cations, so they compare only between sites with like neighbours, and to about 0.03 electron. In our tests an imbalance of under 0.2 electron followed the gradient poorly.", "The remaining notes are on the crystal's structure and ground state.", "The magnetic order is undecided, since the lowest states are too close to rank with confidence.", "The gap depends on the order: in r²SCAN+U and on the same k-points, another state, with opposed spins and no net moment, has a gap that is 0.05 eV wider.", "The electrons with a U may settle in several states, and this is the lowest that a search found in this cell."]}, "run_times": {"this_property": ["r²SCAN+U single point with electric field gradients (9 atoms, 144 k-points, spin-polarised): 55 s on 4 vCPUs (Intel Xeon).", "r²SCAN+U single point (9 atoms, 144 k-points, spin-polarised): 54 s on 4 vCPUs (Intel Xeon).", "Together these used 7.3 vCPU-minutes."]}}